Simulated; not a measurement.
{"material": "amorphous Be₂Nd₂O₅ on GaN", "family": "amorphous insulators on GaN and silicon carbide", "design": {"channel": "GaN", "host": "Be", "guest": "Nd", "share": 0.5, "nitrogen": 0}, "what": "one cell of amorphous Be₂Nd₂O₅", "formula": "Be26Nd26O65", "method": "Quenched from the melt with the learned potential PET-MAD, which also gave the vibrations, and relaxed with its cell in r²SCAN (our DFT code). The gap with vibrations is from one snapshot, so its difference from the gap at rest is noisy. A gap is at Γ. It passes over one filled level for every 20 anions, and up to as many empty ones that are spread over fewer than ten atoms. The optical permittivity is from r²SCAN in VASP.", "check_against_measurements": {"summary": "Barriers for holes were compared with 18 photoemission values from three groups, mostly of simple oxides on GaN. A change of insulator within one group's values was 0.63 eV off, against 1.03 eV for predicting no change, but among the metal oxides alone it was hardly better than predicting no change. Barriers for electrons failed the same check (1.6 eV off, no better than no change), and oxynitrides, the interface's own dipole and the other properties are unchecked.", "properties": {"barrier for holes": {"bar": "missed, with an error in a change of 0.63 eV, where 0.5 was allowed and predicting no change gives 1.03", "least_change_taken_as_resolved": "0.65 eV"}}, "failed": {"barrier for electrons": "an error in a change of 1.63 eV, against a bar of 0.50 and 1.60 for predicting no change"}}, "known_limit": "Against 12 measured cases on GaN and SiC, ten of this method's conduction edges were within about 0.8 eV, as often high as low. MgO's was about 3 eV too low, and that of an oxide of Al and Ti 1.5 eV too high. So a change in the barrier for electrons between insulators was no better than predicting none. Where our DFT code holds a lanthanide's 4f shell in the core, it uses pslibrary's PAW files with an added f projector. That projector was set by agreement with VASP, so a repeat in VASP isn't wholly independent.", "caveats": ["The learned potential treated Nd as La. DFT has Nd with its 4f shell in the core, so the edges leave out any 4f levels.", "By our own rule, a cell is partly crystallised if its cations' strongest Bragg peak is over half a perfect crystal's. Glassy ones have 0.15 to 0.4 of it, and some lie between.", "The hybrid's gaps of these glasses can miss those of real films by about 2 eV either way. Silica's is 9.9 eV against a measured 8.9 (Afanas'ev and Stesmans, 2000), and MgO's barriers on GaN are 2.3 eV for holes and 0.1 for electrons, against a measured 1.2 and 2.8 (Supardan and colleagues, 2019)."], "quench_ps": 14.1, "partly_crystallised": false, "density_g_cm3": 5.561, "optical_permittivity_zz": 3.692, "gap_ev": {"r2scan": 4.289, "hse06": 5.307, "dielectric_dependent_pbe0": 6.236, "dielectric_dependent_pbe0_with_vibrations": 6.09}, "cations": {"Be": {"anions_around": 3.462, "median_bond_angstrom": 1.594}, "Nd": {"anions_around": 7.154, "median_bond_angstrom": 2.451}}, "largest_force_left_ev_angstrom": 0.019, "structure_from_learned_potential": {"lattice_angstrom": [[11.597, 0.0, 0.0], [0.0, 11.597, 0.0], [0.0, 0.0, 11.597]], "sites_fractional": [["O", 0.5207, 0.2482, 0.876], ["O", 0.4482, 0.7049, 0.1461], ["O", 0.7807, 0.9753, 0.0463], ["O", 0.0581, 0.6499, 0.5016], ["O", 0.502, 0.1411, 0.2149], ["O", 0.1895, 0.6643, 0.0111], ["O", 0.4171, 0.0392, 0.8173], ["Nd", 0.8782, 0.0723, 0.1967], ["Nd", 0.0433, 0.4491, 0.4638], ["Nd", 0.8661, 0.7148, 0.5761], ["O", 0.2132, 0.4549, 0.1078], ["O", 0.3163, 0.0441, 0.5719], ["O", 0.8586, 0.7702, 0.0149], ["O", 0.876, 0.6693, 0.3683], ["Be", 0.0075, 0.2226, 0.3572], ["O", 0.4462, 0.3986, 0.1316], ["Nd", 0.02, 0.722, 0.1248], ["Be", 0.019, 0.6654, 0.3661], ["Nd", 0.0781, 0.9465, 0.453], ["Nd", 0.0767, 0.2448, 0.8225], ["O", 0.1204, 0.0616, 0.8895], ["Nd", 0.3178, 0.3093, 0.9961], ["Nd", 0.7646, 0.6519, 0.8779], ["Be", 0.6932, 0.0707, 0.0238], ["Nd", 0.4946, 0.5672, 0.0146], ["Nd", 0.2325, 0.9776, 0.7482], ["Be", 0.9365, 0.4457, 0.6926], ["O", 0.5557, 0.6782, 0.8605], ["O", 0.4107, 0.5546, 0.6251], ["Be", 0.8983, 0.8094, 0.3373], ["Be", 0.8037, 0.1046, 0.6917], ["Be", 0.3864, 0.175, 0.2813], ["Nd", 0.021, 0.376, 0.149], ["O", 0.6854, 0.7347, 0.489], ["Nd", 0.2583, 0.236, 0.546], ["Nd", 0.7662, 0.2725, 0.493], ["Be", 0.7799, 0.4995, 0.076], ["O", 0.2887, 0.8583, 0.9226], ["O", 0.5603, 0.8443, 0.3031], ["O", 0.4636, 0.262, 0.5764], ["Nd", 0.6897, 0.6762, 0.2921], ["O", 0.9051, 0.2745, 0.2781], ["Be", 0.1486, 0.735, 0.5643], ["O", 0.0343, 0.7963, 0.3143], ["O", 0.3685, 0.4776, 0.8886], ["Be", 0.472, 0.0584, 0.1054], ["O", 0.1502, 0.208, 0.1195], ["O", 0.5666, 0.048, 0.9989], ["O", 0.2733, 0.8027, 0.2637], ["Nd", 0.3026, 0.4525, 0.2854], ["Be", 0.7303, 0.9148, 0.7675], ["Be", 0.9885, 0.1849, 0.6059], ["Be", 0.0984, 0.7696, 0.7348], ["O", 0.886, 0.8899, 0.4539], ["O", 0.0571, 0.4, 0.6721], ["O", 0.0818, 0.7951, 0.8602], ["O", 0.099, 0.1233, 0.6393], ["Nd", 0.2114, 0.0097, 0.079], ["O", 0.7227, 0.5001, 0.1944], ["O", 0.7117, 0.6037, 0.6844], ["Be", 0.7682, 0.8449, 0.0972], ["Be", 0.4737, 0.1238, 0.9172], ["O", 0.3762, 0.1243, 0.0248], ["O", 0.719, 0.0984, 0.3103], ["O", 0.3819, 0.2791, 0.3647], ["O", 0.6418, 0.7897, 0.0906], ["Be", 0.3356, 0.5481, 0.5164], ["Be", 0.2695, 0.7271, 0.3744], ["Nd", 0.5194, 0.0624, 0.6481], ["O", 0.3407, 0.6164, 0.4009], ["O", 0.7389, 0.1931, 0.0527], ["O", 0.894, 0.2046, 0.7012], ["O", 0.244, 0.4492, 0.5152], ["Nd", 0.486, 0.3837, 0.7303], ["O", 0.5187, 0.0983, 0.4303], ["Be", 0.1782, 0.5339, 0.0067], ["O", 0.7772, 0.038, 0.8006], ["Nd", 0.5446, 0.7169, 0.6386], ["O", 0.4268, 0.9195, 0.1329], ["O", 0.2685, 0.2953, 0.7556], ["Nd", 0.4951, 0.8677, 0.9251], ["O", 0.6851, 0.3675, 0.6801], ["O", 0.9061, 0.5271, 0.0393], ["O", 0.6892, 0.4639, 0.9796], ["Nd", 0.3866, 0.9389, 0.3927], ["O", 0.8128, 0.8471, 0.2374], ["Nd", 0.2212, 0.5061, 0.7414], ["O", 0.7287, 0.096, 0.5831], ["O", 0.6039, 0.892, 0.7514], ["Be", 0.3618, 0.7983, 0.1711], ["O", 0.8214, 0.8172, 0.7644], ["Be", 0.5919, 0.1397, 0.3251], ["O", 0.0586, 0.8433, 0.6321], ["O", 0.0655, 0.5568, 0.2872], ["O", 0.195, 0.6933, 0.688], ["O", 0.886, 0.4821, 0.8088], ["O", 0.2308, 0.8039, 0.4784], ["O", 0.2778, 0.0987, 0.2787], ["Be", 0.195, 0.7664, 0.9281], ["Be", 0.9606, 0.4575, 0.9245], ["Nd", 0.9368, 0.9342, 0.9068], ["Be", 0.5374, 0.8235, 0.1716], ["O", 0.0321, 0.9267, 0.0887], ["Be", 0.1628, 0.1774, 0.2595], ["O", 0.9401, 0.3171, 0.9558], ["O", 0.0517, 0.0987, 0.3134], ["Nd", 0.7561, 0.2943, 0.8739], ["O", 0.1339, 0.2997, 0.333], ["O", 0.8617, 0.4683, 0.5806], ["Nd", 0.6274, 0.3186, 0.1709], ["Nd", 0.6865, 0.9379, 0.4333], ["Be", 0.7485, 0.4821, 0.6562], ["O", 0.5066, 0.8898, 0.5423], ["O", 0.6073, 0.2861, 0.3721], ["Be", 0.4926, 0.2462, 0.4429], ["O", 0.1039, 0.4662, 0.9154], ["O", 0.9697, 0.2356, 0.4874]]}, "structure_after_r2scan": {"lattice_angstrom": [[11.635, -0.209, -0.089], [-0.209, 11.301, -0.171], [-0.089, -0.171, 11.418]], "sites_fractional": [["O", 0.5404, 0.23, 0.8503], ["O", 0.4367, 0.7005, 0.1402], ["O", 0.7796, 0.9752, 0.0434], ["O", 0.0466, 0.6536, 0.4992], ["O", 0.5057, 0.1391, 0.2182], ["O", 0.1818, 0.674, 0.0287], ["O", 0.409, 0.0281, 0.8166], ["Nd", 0.8749, 0.0685, 0.2018], ["Nd", 0.0498, 0.4496, 0.4634], ["Nd", 0.862, 0.7155, 0.571], ["O", 0.2209, 0.4591, 0.114], ["O", 0.3172, 0.046, 0.569], ["O", 0.8471, 0.7658, 0.0178], ["O", 0.8661, 0.6712, 0.3619], ["Be", 0.0117, 0.2241, 0.3511], ["O", 0.4522, 0.3968, 0.1347], ["Nd", 0.0096, 0.7226, 0.1243], ["Be", 0.0072, 0.6645, 0.3624], ["Nd", 0.0778, 0.9489, 0.4554], ["Nd", 0.0766, 0.2435, 0.8185], ["O", 0.1132, 0.0575, 0.8826], ["Nd", 0.3164, 0.3168, 0.9956], ["Nd", 0.7696, 0.6457, 0.8685], ["Be", 0.6911, 0.069, 0.0213], ["Nd", 0.5194, 0.5663, 0.0243], ["Nd", 0.2285, 0.9771, 0.7407], ["Be", 0.9468, 0.4439, 0.6886], ["O", 0.5667, 0.6741, 0.8582], ["O", 0.4167, 0.5608, 0.6337], ["Be", 0.8931, 0.8146, 0.3395], ["Be", 0.8101, 0.1011, 0.6942], ["Be", 0.3893, 0.1728, 0.2816], ["Nd", 0.0283, 0.3776, 0.1448], ["O", 0.6823, 0.7372, 0.4877], ["Nd", 0.2646, 0.2406, 0.5506], ["Nd", 0.769, 0.2634, 0.4979], ["Be", 0.7794, 0.4993, 0.0664], ["O", 0.2745, 0.8549, 0.9107], ["O", 0.5514, 0.8501, 0.303], ["O", 0.465, 0.271, 0.5844], ["Nd", 0.6835, 0.6863, 0.2878], ["O", 0.9146, 0.2725, 0.2652], ["Be", 0.142, 0.7363, 0.5682], ["O", 0.0271, 0.8, 0.314], ["O", 0.3872, 0.479, 0.8921], ["Be", 0.4703, 0.0584, 0.102], ["O", 0.1563, 0.2089, 0.1151], ["O", 0.5636, 0.0405, 0.9975], ["O", 0.2706, 0.801, 0.2678], ["Nd", 0.3097, 0.4476, 0.2894], ["Be", 0.7273, 0.9219, 0.7761], ["Be", 0.9939, 0.191, 0.5968], ["Be", 0.0889, 0.7603, 0.7414], ["O", 0.8844, 0.8964, 0.4598], ["O", 0.0655, 0.3964, 0.6701], ["O", 0.0588, 0.7728, 0.8682], ["O", 0.1012, 0.1234, 0.6233], ["Nd", 0.2132, 0.012, 0.0707], ["O", 0.702, 0.5137, 0.1745], ["O", 0.7143, 0.5964, 0.6735], ["Be", 0.7597, 0.8444, 0.0941], ["Be", 0.4756, 0.1193, 0.9117], ["O", 0.3823, 0.1337, 0.0213], ["O", 0.7237, 0.1066, 0.3239], ["O", 0.3859, 0.2796, 0.3698], ["O", 0.6312, 0.7871, 0.0918], ["Be", 0.3384, 0.554, 0.5236], ["Be", 0.2639, 0.726, 0.3779], ["Nd", 0.5157, 0.07, 0.6553], ["O", 0.3395, 0.6183, 0.4051], ["O", 0.734, 0.1968, 0.0553], ["O", 0.9017, 0.2042, 0.6949], ["O", 0.2451, 0.4524, 0.5243], ["Nd", 0.5076, 0.3952, 0.7373], ["O", 0.5224, 0.1022, 0.4368], ["Be", 0.1816, 0.5403, 0.0169], ["O", 0.786, 0.0479, 0.8121], ["Nd", 0.556, 0.7216, 0.6438], ["O", 0.4157, 0.9172, 0.1245], ["O", 0.2693, 0.2917, 0.7637], ["Nd", 0.4825, 0.8596, 0.9227], ["O", 0.6955, 0.3577, 0.6782], ["O", 0.9095, 0.5241, 0.0413], ["O", 0.6952, 0.4599, 0.9603], ["Nd", 0.3864, 0.9371, 0.3977], ["O", 0.8049, 0.8554, 0.2411], ["Nd", 0.2353, 0.503, 0.7467], ["O", 0.7228, 0.0895, 0.5934], ["O", 0.5999, 0.9013, 0.7627], ["Be", 0.3482, 0.7915, 0.166], ["O", 0.8131, 0.8201, 0.7599], ["Be", 0.5949, 0.142, 0.3309], ["O", 0.0618, 0.8465, 0.6425], ["O", 0.0525, 0.5546, 0.2829], ["O", 0.1829, 0.6843, 0.6909], ["O", 0.8948, 0.4849, 0.8041], ["O", 0.2265, 0.8066, 0.4838], ["O", 0.2786, 0.0945, 0.2739], ["Be", 0.1787, 0.7628, 0.9305], ["Be", 0.9651, 0.4562, 0.9226], ["Nd", 0.9362, 0.9305, 0.9094], ["Be", 0.5256, 0.8233, 0.1704], ["O", 0.0314, 0.929, 0.0891], ["Be", 0.1658, 0.1753, 0.2568], ["O", 0.9442, 0.3134, 0.951], ["O", 0.0536, 0.0964, 0.312], ["Nd", 0.7604, 0.2816, 0.8686], ["O", 0.1409, 0.3033, 0.3331], ["O", 0.8703, 0.4631, 0.5747], ["Nd", 0.6276, 0.3168, 0.1762], ["Nd", 0.6829, 0.9408, 0.44], ["Be", 0.7598, 0.4749, 0.6522], ["O", 0.5082, 0.8907, 0.5471], ["O", 0.6117, 0.2969, 0.3783], ["Be", 0.4968, 0.2524, 0.45], ["O", 0.113, 0.4644, 0.9184], ["O", 0.9676, 0.2422, 0.4794]]}, "run_times": ["r²SCAN and HSE06 on the channel's crystal in our DFT code (4 atoms): 11 s on 16 vCPUs (Intel Xeon).", "melt, quench and vibrations of the glass with PET-MAD, 6 runs (117 atoms): 1,978 to 2,668 s each on 4 vCPUs (AMD EPYC).", "r²SCAN relaxation of the glass in our DFT code, 6 runs (117 atoms): 189 to 383 s each on 16 vCPUs (AMD EPYC, Intel Xeon).", "levels of the glass in our DFT code, once with HSE06 and twice with dielectric-dependent PBE0, 6 runs (117 atoms): 188 to 441 s each on 16 vCPUs (AMD EPYC, Intel Xeon).", "melt and quench of the insulator on the channel with PET-MAD, 10 runs (294 atoms): 1,024 to 3,046 s each on 16 vCPUs (AMD EPYC).", "r²SCAN relaxation of the stack in our DFT code, 10 runs (384 atoms): 385 to 905 s each on 16 vCPUs (AMD EPYC, Intel Xeon)."]}